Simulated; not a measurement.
{"material": "amorphous B₂Si₂O₇ on monolayer MoS₂", "family": "amorphous insulators on monolayer channels", "design": {"channel": "MoS2", "host": "B", "guest": "Si", "share": 0.5, "nitrogen": 0}, "what": "one periodic stack of amorphous B₂Si₂O₇ and monolayer MoS₂, with two interfaces", "formula": "Mo12B24H8O88S24Si24", "method": "A stack is periodic, with one perfect trigonal prismatic sheet of 12 formula units between the two faces of a film of the insulator. The film was melted and quenched alone by the learned potential PET-MAD, with every mass set to 25 u, and four hydrogens on each face, which extra anions balance (two H₂O in an oxide). Restraints kept it within 21 Å, the anions apart, and each hydrogen on an anion near its face. That potential, with D3's dispersion, laid the sheet on the film and set the stack's height. Then r²SCAN+rVV10 relaxed its atoms for up to about eight steps at Γ, and r²SCAN at one other k-point lined up the sheet and the film's middle by the potentials at their atoms. The insulator's edges are medians over 6 cells of the glass alone, which PET-MAD quenched and r²SCAN relaxed. They are from PBE0 with 1/ε∞ of exact exchange, in one snapshot of PET-MAD's zero-point and 300 K vibrations. The sheet is cut from the 2H crystal, as r²SCAN+rVV10 relaxes that. Its edges are the free sheet's in HSE06, each moved as spin–orbit coupling moves r²SCAN's. The code is our DFT code, but for the crystal, the spin–orbit shifts and the glass's ε∞, which are VASP's.", "check_against_measurements": {"summary": "This method failed its check, against 20 barriers for holes by photoemission on MoS₂ and WS₂ of one or more layers. A change of insulator was 1.31 eV off (root mean square), where 0.5 was allowed and predicting no change gives 1.28. The values were 1.0 eV off, and the worst, one each of TiO₂ and ZnO, 2.5 eV. Three changes of channel on silica were 0.95 eV off, against 0.57. Six conduction edges by internal photoemission were from 0.4 eV too low to 1.4 eV too high. These figures are from before hydrogen was tethered to the anions in the melt. The channel's gap, which the barrier for electrons subtracts, is unchecked, as are the density, the permittivity and the bonds.", "properties": {}}, "caveats": ["The barriers rest on the dipoles of the film's faces, which the potential and the assumed amount of hydrogen set, and the standard errors leave that out. The potential feels no long-range field, and nothing keeps a film unpolarised. So a stack's barriers are for the film's middle, between faces whose own can differ by 2 eV. An insulator that is grown on a sheet may meet it quite differently, and its screening of the sheet's gap isn't included.", "A stack has a gap if r²SCAN gives it over 0.3 eV at its one k-point. The others are averaged in, and the mean is unsound if they are the majority.", "By our own rule, a cell is partly crystallised if its cations' strongest Bragg peak is over half a perfect crystal's. Glassy ones have 0.15 to 0.4 of it, and some lie between.", "The hybrid's gaps of these glasses can miss those of real films by about 2 eV either way. Silica's is 9.9 eV against a measured 8.9 (Afanas'ev and Stesmans, 2000).", "The quick quench leaves defects in some films, such as molecules of water, or silicon with under four anions."], "against_photoemission": "This very pair wasn't compared. In the check's SiO₂ on monolayer MoS₂, the insulator's conduction edge over the channel's valence edge is 1.41 eV above one group's measured value. In the check's SiO₂ on multilayer MoS₂, the insulator's conduction edge over the channel's valence edge is 0.97 eV above one group's measured value. This design may miss by another amount.", "this_stack": {"electron_barrier_ev": 3.341, "hole_barrier_ev": 4.998, "r2scan_gap_at_one_k_point_ev": 2.132}, "mean_of_all_stacks": {"electron_barrier_ev": 3.358, "hole_barrier_ev": 4.98, "percent_with_a_gap": 100.0}, "partly_crystallised": false, "strongest_bragg_peak_of_the_cations": 0.132, "closest_pair_across_without_hydrogen": {"atoms": "S–O", "angstrom": 3.1}, "hydrogens_on_no_anion": 0, "oxygens_with_two_or_more_hydrogens": 1, "silicons_with_under_four_anions": 0, "quench_ps": 14.7, "structure_from_learned_potential": {"lattice_angstrom": [[11.0, 0.0, 0.0], [-5.5, 9.526, 0.0], [0.0, 0.0, 27.465]], "sites_fractional": [["Mo", 0.1405, 0.6476, 0.0535], ["S", 0.8084, 0.3152, 0.9979], ["S", 0.8087, 0.316, 0.1109], ["Mo", 0.3079, 0.9815, 0.054], ["S", 0.9737, 0.6486, 0.9973], ["S", 0.9752, 0.6487, 0.1106], ["Mo", 0.1419, 0.1479, 0.0551], ["S", 0.808, 0.8144, 0.9979], ["S", 0.8083, 0.8147, 0.1114], ["Mo", 0.3088, 0.4817, 0.0548], ["S", 0.975, 0.1468, 0.9988], ["S", 0.9737, 0.1472, 0.1111], ["Mo", 0.4749, 0.8147, 0.0542], ["S", 0.142, 0.4805, 0.9978], ["S", 0.141, 0.4821, 0.1106], ["Mo", 0.4754, 0.3156, 0.0547], ["S", 0.1409, 0.9819, 0.9979], ["S", 0.1416, 0.9806, 0.1111], ["Mo", 0.6421, 0.6484, 0.0546], ["S", 0.308, 0.315, 0.9984], ["S", 0.3091, 0.3157, 0.1116], ["Mo", 0.8076, 0.9802, 0.0546], ["S", 0.4754, 0.6479, 0.998], ["S", 0.4756, 0.6493, 0.1111], ["Mo", 0.6417, 0.1482, 0.0545], ["S", 0.3087, 0.8152, 0.9972], ["S", 0.3061, 0.8137, 0.1096], ["Mo", 0.8082, 0.4823, 0.0543], ["S", 0.4756, 0.1492, 0.9978], ["S", 0.4745, 0.1478, 0.111], ["Mo", 0.9743, 0.8147, 0.0544], ["S", 0.6415, 0.482, 0.9979], ["S", 0.6425, 0.4826, 0.1112], ["Mo", 0.9749, 0.3144, 0.0544], ["S", 0.6418, 0.982, 0.998], ["S", 0.6412, 0.9814, 0.111], ["O", 0.2092, 0.6906, 0.718], ["O", 0.2119, 0.197, 0.7818], ["O", 0.9662, 0.1447, 0.7441], ["O", 0.7444, 0.8079, 0.4133], ["O", 0.7461, 0.8138, 0.4948], ["B", 0.2261, 0.8728, 0.5857], ["O", 0.9602, 0.2832, 0.5881], ["O", 0.0834, 0.2846, 0.2113], ["O", 0.7571, 0.2041, 0.7267], ["O", 0.4686, 0.7694, 0.2745], ["Si", 0.9078, 0.6441, 0.4058], ["B", 0.1564, 0.5727, 0.8657], ["B", 0.1039, 0.2433, 0.3478], ["Si", 0.3309, 0.842, 0.7374], ["B", 0.6577, 0.9358, 0.8649], ["Si", 0.6128, 0.8749, 0.7722], ["O", 0.4479, 0.8192, 0.7644], ["B", 0.2179, 0.4596, 0.4029], ["O", 0.2768, 0.0161, 0.254], ["Si", 0.6405, 0.3923, 0.7756], ["O", 0.6064, 0.6494, 0.2309], ["O", 0.6932, 0.3819, 0.7214], ["Si", 0.2053, 0.8696, 0.3891], ["O", 0.4333, 0.1422, 0.6205], ["O", 0.5315, 0.84, 0.8855], ["O", 0.202, 0.4053, 0.4488], ["Si", 0.184, 0.6294, 0.5343], ["B", 0.3974, 0.1188, 0.5715], ["B", 0.7675, 0.3386, 0.4166], ["O", 0.2771, 0.6438, 0.2051], ["Si", 0.209, 0.1301, 0.4142], ["Si", 0.0847, 0.8441, 0.7841], ["Si", 0.6053, 0.7563, 0.2731], ["O", 0.2062, 0.9035, 0.6329], ["O", 0.839, 0.6671, 0.3573], ["O", 0.9276, 0.3073, 0.8364], ["O", 0.1839, 0.1822, 0.4661], ["O", 0.99, 0.0127, 0.236], ["O", 0.7514, 0.9038, 0.2616], ["Si", 0.8271, 0.1077, 0.7127], ["B", 0.9116, 0.0776, 0.871], ["O", 0.4405, 0.4668, 0.5437], ["Si", 0.6847, 0.588, 0.3337], ["B", 0.9625, 0.2538, 0.6355], ["O", 0.8037, 0.3449, 0.6556], ["O", 0.0581, 0.8415, 0.8419], ["O", 0.9751, 0.5829, 0.6704], ["O", 0.7243, 0.0285, 0.4473], ["O", 0.8544, 0.7638, 0.2393], ["B", 0.8779, 0.4837, 0.6408], ["B", 0.6024, 0.631, 0.7653], ["O", 0.958, 0.0447, 0.8304], ["O", 0.5029, 0.7819, 0.4521], ["Si", 0.9222, 0.3276, 0.5375], ["O", 0.2479, 0.7963, 0.2757], ["O", 0.3945, 0.3719, 0.7168], ["O", 0.6756, 0.4758, 0.5437], ["O", 0.1725, 0.3188, 0.528], ["B", 0.8165, 0.1652, 0.4566], ["O", 0.3114, 0.9832, 0.5553], ["O", 0.1662, 0.7379, 0.5696], ["Si", 0.0856, 0.1767, 0.2516], ["O", 0.0323, 0.9434, 0.7594], ["O", 0.6246, 0.2704, 0.412], ["O", 0.8458, 0.4804, 0.4155], ["O", 0.4296, 0.5976, 0.8658], ["B", 0.8652, 0.8952, 0.2452], ["Si", 0.5251, 0.3406, 0.41], ["O", 0.991, 0.6954, 0.7565], ["O", 0.8748, 0.7114, 0.4535], ["Si", 0.2906, 0.438, 0.5628], ["O", 0.664, 0.982, 0.8181], ["B", 0.2094, 0.4118, 0.6565], ["O", 0.4804, 0.2574, 0.7802], ["O", 0.4741, 0.2375, 0.2548], ["O", 0.1055, 0.1393, 0.3743], ["O", 0.2877, 0.6014, 0.3982], ["O", 0.7625, 0.4062, 0.8131], ["B", 0.7515, 0.3084, 0.702], ["B", 0.3324, 0.1599, 0.2553], ["O", 0.2973, 0.1113, 0.7042], ["O", 0.6213, 0.6914, 0.3242], ["O", 0.2846, 0.5821, 0.562], ["O", 0.444, 0.2248, 0.5384], ["O", 0.0026, 0.2028, 0.894], ["O", 0.7053, 0.5401, 0.278], ["O", 0.8353, 0.2653, 0.4233], ["O", 0.5249, 0.6176, 0.7244], ["O", 0.303, 0.5108, 0.6878], ["O", 0.1395, 0.4472, 0.882], ["O", 0.5219, 0.4021, 0.4632], ["O", 0.7806, 0.9921, 0.8909], ["O", 0.073, 0.7137, 0.396], ["Si", 0.041, 0.6057, 0.7238], ["Si", 0.6701, 0.8646, 0.4529], ["B", 0.7244, 0.6445, 0.2456], ["O", 0.8594, 0.5212, 0.596], ["O", 0.7742, 0.3287, 0.5402], ["O", 0.7054, 0.9491, 0.7245], ["O", 0.2496, 0.2194, 0.254], ["B", 0.1833, 0.3001, 0.4795], ["Si", 0.3453, 0.7349, 0.435], ["O", 0.6452, 0.7523, 0.7908], ["B", 0.4074, 0.4994, 0.7092], ["B", 0.2472, 0.9156, 0.2885], ["O", 0.0446, 0.5748, 0.8431], ["O", 0.3792, 0.3131, 0.8856], ["Si", 0.3563, 0.7816, 0.2393], ["B", 0.7683, 0.4397, 0.5602], ["O", 0.251, 0.8973, 0.7736], ["O", 0.8942, 0.2058, 0.4983], ["Si", 0.9237, 0.4389, 0.811], ["O", 0.3422, 0.8605, 0.4048], ["Si", 0.042, 0.0855, 0.7792], ["O", 0.3682, 0.2249, 0.3948], ["O", 0.1765, 0.9726, 0.4231], ["O", 0.2501, 0.7031, 0.483], ["B", 0.4157, 0.7123, 0.8744], ["Si", 0.3364, 0.031, 0.663], ["B", 0.7957, 0.7738, 0.4546], ["O", 0.2194, 0.9351, 0.3351], ["O", 0.0364, 0.4881, 0.5232], ["O", 0.0697, 0.3517, 0.665], ["O", 0.1659, 0.3808, 0.3617], ["B", 0.0234, 0.3205, 0.8711], ["O", 0.6346, 0.5351, 0.7824], ["O", 0.9833, 0.4615, 0.7555], ["O", 0.2602, 0.3744, 0.6172], ["O", 0.4075, 0.9553, 0.6936], ["O", 0.5799, 0.4598, 0.368], ["O", 0.0387, 0.2086, 0.3035], ["O", 0.8665, 0.1281, 0.6553], ["O", 0.4411, 0.9184, 0.205], ["Si", 0.5193, 0.3886, 0.5222], ["Si", 0.345, 0.2293, 0.7465], ["O", 0.2819, 0.6946, 0.872], ["H", 0.5149, 0.3382, 0.2561], ["H", 0.9935, 0.2741, 0.2036], ["H", 0.4236, 0.9946, 0.2116], ["H", 0.2403, 0.5512, 0.2187], ["H", 0.3471, 0.3796, 0.8813], ["H", 0.5258, 0.6187, 0.866], ["H", 0.0759, 0.7767, 0.8598], ["H", 0.334, 0.2456, 0.86]]}, "structure_after_r2scan": {"lattice_angstrom": [[11.0, 0.0, 0.0], [-5.5, 9.526, 0.0], [0.0, 0.0, 27.465]], "sites_fractional": [["Mo", 0.0827, 0.5816, 0.0543], ["S", 0.7498, 0.248, 0.9976], ["S", 0.7498, 0.2485, 0.1114], ["Mo", 0.2497, 0.9148, 0.0544], ["S", 0.916, 0.5816, 0.9974], ["S", 0.9164, 0.5819, 0.1113], ["Mo", 0.084, 0.0819, 0.0548], ["S", 0.7494, 0.7483, 0.9976], ["S", 0.7499, 0.7478, 0.1115], ["Mo", 0.2498, 0.4149, 0.0546], ["S", 0.9168, 0.0812, 0.9983], ["S", 0.9167, 0.0816, 0.1114], ["Mo", 0.4162, 0.7482, 0.0547], ["S", 0.0829, 0.4146, 0.9979], ["S", 0.0832, 0.4159, 0.1113], ["Mo", 0.4166, 0.2484, 0.0546], ["S", 0.0833, 0.9154, 0.9976], ["S", 0.0833, 0.9145, 0.1115], ["Mo", 0.5831, 0.5815, 0.0546], ["S", 0.25, 0.2484, 0.9977], ["S", 0.2505, 0.2487, 0.1116], ["Mo", 0.7495, 0.9144, 0.0548], ["S", 0.4164, 0.5816, 0.9978], ["S", 0.4166, 0.5817, 0.1115], ["Mo", 0.5832, 0.0813, 0.0547], ["S", 0.2498, 0.7482, 0.9974], ["S", 0.2484, 0.7476, 0.1109], ["Mo", 0.7497, 0.415, 0.0545], ["S", 0.4168, 0.0818, 0.9977], ["S", 0.4162, 0.0813, 0.1114], ["Mo", 0.9165, 0.7485, 0.0544], ["S", 0.583, 0.415, 0.9977], ["S", 0.5834, 0.4151, 0.1116], ["Mo", 0.9164, 0.2485, 0.0546], ["S", 0.5834, 0.9149, 0.998], ["S", 0.5834, 0.9145, 0.1115], ["O", 0.234, 0.7289, 0.7168], ["O", 0.236, 0.2383, 0.7765], ["O", 0.9861, 0.1795, 0.7399], ["O", 0.7883, 0.8172, 0.4132], ["O", 0.714, 0.7549, 0.4898], ["B", 0.2627, 0.9018, 0.5856], ["O", 0.9686, 0.3105, 0.5818], ["O", 0.0574, 0.2516, 0.2159], ["O", 0.7815, 0.2438, 0.7226], ["O", 0.4639, 0.7667, 0.2803], ["Si", 0.9014, 0.6042, 0.4042], ["B", 0.1807, 0.6189, 0.8634], ["B", 0.1123, 0.2481, 0.3531], ["Si", 0.3544, 0.879, 0.7377], ["B", 0.6855, 0.9841, 0.8596], ["Si", 0.6381, 0.9147, 0.7685], ["O", 0.4715, 0.8576, 0.7651], ["B", 0.2396, 0.4655, 0.409], ["O", 0.2792, 0.0069, 0.2579], ["Si", 0.6636, 0.4302, 0.7728], ["O", 0.5926, 0.6455, 0.2337], ["O", 0.7198, 0.4232, 0.7186], ["Si", 0.1952, 0.8607, 0.3917], ["O", 0.463, 0.1746, 0.6199], ["O", 0.556, 0.8904, 0.8782], ["O", 0.2412, 0.4139, 0.4542], ["Si", 0.2273, 0.6593, 0.5359], ["B", 0.4317, 0.1466, 0.5709], ["B", 0.759, 0.3116, 0.4166], ["O", 0.2625, 0.6171, 0.215], ["Si", 0.2006, 0.1212, 0.4208], ["Si", 0.105, 0.8818, 0.7819], ["Si", 0.6001, 0.753, 0.2771], ["O", 0.2364, 0.9348, 0.6316], ["O", 0.8245, 0.619, 0.3564], ["O", 0.9554, 0.3514, 0.8353], ["O", 0.1692, 0.1716, 0.4723], ["O", 0.9905, 0.9952, 0.2482], ["O", 0.748, 0.8985, 0.2659], ["Si", 0.8473, 0.144, 0.7085], ["B", 0.939, 0.1264, 0.8693], ["O", 0.4592, 0.4809, 0.549], ["Si", 0.6719, 0.5683, 0.3331], ["B", 0.9752, 0.2876, 0.6296], ["O", 0.8244, 0.3846, 0.6516], ["O", 0.073, 0.8773, 0.8393], ["O", 0.001, 0.6206, 0.6673], ["O", 0.7975, 0.0259, 0.4675], ["O", 0.8397, 0.749, 0.2424], ["B", 0.9069, 0.5222, 0.6367], ["B", 0.6215, 0.6678, 0.7632], ["O", 0.9911, 0.0978, 0.8289], ["O", 0.5465, 0.8266, 0.4356], ["Si", 0.955, 0.3704, 0.5302], ["O", 0.2375, 0.783, 0.2814], ["O", 0.4277, 0.4079, 0.7131], ["O", 0.6984, 0.5072, 0.5454], ["O", 0.1926, 0.3271, 0.5335], ["B", 0.8377, 0.1628, 0.4592], ["O", 0.3507, 0.0102, 0.5551], ["O", 0.2061, 0.7667, 0.5703], ["Si", 0.0826, 0.1633, 0.2578], ["O", 0.0543, 0.9831, 0.7579], ["O", 0.6235, 0.2798, 0.4131], ["O", 0.8704, 0.4448, 0.4126], ["O", 0.4555, 0.6468, 0.8611], ["B", 0.8595, 0.8828, 0.2515], ["Si", 0.5201, 0.3435, 0.4136], ["O", 0.0142, 0.7357, 0.7525], ["O", 0.844, 0.65, 0.4518], ["Si", 0.3088, 0.4493, 0.5677], ["O", 0.6987, 0.0286, 0.8121], ["B", 0.2192, 0.4337, 0.658], ["O", 0.5061, 0.2908, 0.7766], ["O", 0.4741, 0.2283, 0.2628], ["O", 0.1076, 0.1398, 0.3791], ["O", 0.3095, 0.6079, 0.4035], ["O", 0.7865, 0.4456, 0.8103], ["B", 0.7757, 0.349, 0.6985], ["B", 0.3324, 0.1505, 0.2608], ["O", 0.3199, 0.1448, 0.7016], ["O", 0.626, 0.6872, 0.327], ["O", 0.3046, 0.5941, 0.5681], ["O", 0.4781, 0.2497, 0.537], ["O", 0.0279, 0.2489, 0.8944], ["O", 0.6813, 0.5209, 0.2767], ["O", 0.7765, 0.1975, 0.4233], ["O", 0.5305, 0.6503, 0.7259], ["O", 0.3038, 0.5244, 0.6929], ["O", 0.1627, 0.4957, 0.8826], ["O", 0.5354, 0.424, 0.4646], ["O", 0.8054, 0.04, 0.8869], ["O", 0.0679, 0.7015, 0.3984], ["Si", 0.0652, 0.6444, 0.7212], ["Si", 0.702, 0.8656, 0.451], ["B", 0.707, 0.6328, 0.2465], ["O", 0.8985, 0.557, 0.5902], ["O", 0.8103, 0.3775, 0.5291], ["O", 0.723, 0.9854, 0.719], ["O", 0.2477, 0.2076, 0.2592], ["B", 0.1964, 0.302, 0.4851], ["Si", 0.3771, 0.7547, 0.4334], ["O", 0.6745, 0.7941, 0.7863], ["B", 0.4207, 0.5268, 0.7102], ["B", 0.2399, 0.9047, 0.2923], ["O", 0.0686, 0.6184, 0.8397], ["O", 0.4365, 0.3864, 0.8726], ["Si", 0.3422, 0.7623, 0.2447], ["B", 0.8017, 0.4793, 0.555], ["O", 0.2718, 0.9341, 0.7727], ["O", 0.9412, 0.2632, 0.4878], ["Si", 0.9482, 0.4798, 0.8089], ["O", 0.338, 0.86, 0.4052], ["Si", 0.0661, 0.1273, 0.7764], ["O", 0.3633, 0.2173, 0.4061], ["O", 0.1649, 0.9611, 0.427], ["O", 0.3187, 0.7358, 0.4884], ["B", 0.4408, 0.7614, 0.8691], ["Si", 0.3635, 0.0645, 0.6621], ["B", 0.7871, 0.7342, 0.4523], ["O", 0.2055, 0.9261, 0.338], ["O", 0.0793, 0.5279, 0.5186], ["O", 0.0802, 0.3903, 0.6586], ["O", 0.1733, 0.3843, 0.3693], ["B", 0.0493, 0.3672, 0.8716], ["O", 0.6567, 0.5727, 0.7786], ["O", 0.0064, 0.5005, 0.7531], ["O", 0.2762, 0.3891, 0.6226], ["O", 0.4348, 0.9924, 0.6941], ["O", 0.5554, 0.4472, 0.3675], ["O", 0.0525, 0.2194, 0.3082], ["O", 0.8841, 0.1621, 0.6507], ["O", 0.4158, 0.8883, 0.2056], ["Si", 0.5434, 0.4143, 0.5235], ["Si", 0.3707, 0.2649, 0.7435], ["O", 0.3062, 0.7416, 0.8673], ["H", 0.516, 0.3293, 0.263], ["H", 0.019, 0.2086, 0.1849], ["H", 0.3985, 0.9652, 0.2106], ["H", 0.2117, 0.5263, 0.23], ["H", 0.3859, 0.437, 0.8733], ["H", 0.5513, 0.6669, 0.8637], ["H", 0.0899, 0.8135, 0.8582], ["H", 0.3653, 0.2888, 0.8731]]}, "definitions": "The barrier for holes is the channel's valence edge less the insulator's, and that for electrons is the insulator's conduction edge less the channel's. By our own rule, the glass's valence edge passes over one filled level for every 20 anions, which in oxides usually puts it 0.2 to 0.7 eV under the highest, and with nitrogen can put it further. Its conduction edge passes over up to as many empty levels that are spread over fewer than ten atoms.", "run_times": ["r²SCAN and HSE06 on the channel in our DFT code, 2 runs (3 to 12 atoms): 8 to 30 s each on 16 vCPUs (AMD EPYC, Intel Xeon).", "melt, quench and vibrations of the glass with PET-MAD, 6 runs (121 atoms): 1,122 to 1,188 s each on 4 vCPUs (Intel Xeon).", "r²SCAN relaxation of the glass in our DFT code, 6 runs (121 atoms): 136 to 361 s each on 16 vCPUs (AMD EPYC, Intel Xeon).", "levels of the glass in our DFT code, once with HSE06 and twice with dielectric-dependent PBE0, 6 runs (121 atoms): 180 to 384 s each on 16 vCPUs (AMD EPYC, Intel Xeon).", "melt and quench of the film with PET-MAD, 16 runs (144 atoms): 897 to 1,609 s each on 4 vCPUs (AMD EPYC, Intel Xeon).", "relaxation of the sheet on the film with PET-MAD and D3, 16 runs (180 atoms): 294 to 1,223 s each on 4 vCPUs (AMD EPYC, Intel Xeon).", "r²SCAN+rVV10 relaxation of the stack in our DFT code, 16 runs (180 atoms): 64 to 187 s each on 16 vCPUs (AMD EPYC, Intel Xeon)."]}